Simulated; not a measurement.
{"formula": "HfTe3", "space_group": "P2_1/m", "property": "phonon-limited electrical resistivity", "method": {"name": "Harmonic phonons and their coupling to the electrons by linear response in PBEsol, with spin–orbit coupling, and then the Boltzmann equation, whose result our own script scales to the converged plasma energy", "program": "dft", "known_error": "In our tests on 16 heavy metals it gave 0.6 to 1.3 times the measured resistivities, and typically 0.85 times."}, "notes": ["The mesh of phonons stands for a supercell 13 Å wide. The electrons' smearing of 0.4 eV, with which the phonons were calculated, can hide a weak charge-density wave. For the sums over the Fermi surface, the phonons and their coupling were interpolated onto a much denser mesh.", "The resistivity that is given without an axis is the inverse of the conductivity's mean over directions, the mean free path is a mean too, and the plasma energy a root mean square.", "In our tests on 19 superconductors, which were without spin–orbit coupling, λ in PBEsol missed the value inferred from experiment by a factor of 1.4 on average.", "It's in PBEsol since we don't run r²SCAN's linear response with spin–orbit coupling."], "caution": "Some of these results are doubtful; see the notes after them.", "structure": {"cell": {"a": 5.891, "b": 3.918, "c": 10.19, "beta": 98.04}, "sites": [["Hf", "2e", 0.2103, 0.25, 0.3334], ["Te", "2e", 0.0718, 0.25, 0.8291], ["Te", "2e", 0.5927, 0.25, 0.8346], ["Te", "2e", 0.7367, 0.25, 0.4487]], "relaxed_in": "r²SCAN+rVV10", "starting_structure": "a calculated one from the Materials Project"}, "values": {"resistivity_300K_microohm_cm": 38, "principal_resistivity_300K_microohm_cm": [16, 63, 480], "directions_of_principal_resistivity": ["along a", "along b", "at 8° to c"], "resistivity_rise_300K_percent_per_K": 0.35, "resistivity_77K_microohm_cm": 7.4, "resistivity_of_8nm_wire_along_best_of_three_axes_300K_microohm_cm": 20, "current_weighted_mean_free_path_300K_nm": 6.9, "drude_lifetime_300K_fs": 8.8, "electronic_thermal_conductivity_by_wiedemann_franz_300K_W_per_m_K": 19, "plasma_energy_eV": 3.8, "principal_plasma_energy_eV": [0.98, 2.6, 6.0], "directions_of_principal_plasma_energy": ["at 8° to c", "along b", "along a"], "root_mean_square_fermi_speed_1e6_m_per_s": 0.69, "states_of_both_spins_at_fermi_level_per_eV_per_atom": 0.33, "electron_phonon_coupling_lambda": 0.38, "transport_electron_phonon_coupling": 0.48, "phonon_energy_below_which_half_of_the_transport_coupling_lies_meV": 12, "phonon_energy_below_which_half_of_the_resistivity_at_77K_lies_meV": 10}, "ground_state": {"method": "r²SCAN+rVV10", "program": "dft", "energy_above_hull_meV_per_atom": 13, "magnetic_order": "none"}, "notes_on_the_results": {"notes": ["A separate calculation in r²SCAN, without spin–orbit coupling, gave 120 μΩ cm at 300 K, so either value may be well off.", "The values aren't for the structure given, but for the one to which it relaxes again in PBEsol without dispersion forces or spin–orbit coupling, where its volume is 4.0% smaller.", "In μΩ cm, the resistivity is 1207 times the transport coupling, λ_tr, over the square of the plasma energy in eV, times 0.98 for how fully 300 K excites the phonons, and times 0.98 for the rest: the current favours the states that scatter least, and the bands change within kT of the Fermi level. The rise with temperature and the value at 77 K are by Ziman's formula, which at 77 K lay 10 to 80% above the full Boltzmann equation in our tests.", "The wire is a square one along a, the best of three directions at right angles, whose walls scatter every electron diffusely. Wires in other directions may differ: in our two tests on cubic metals, they gave up to 7% more in NiAl, and about twice as much in ReO₃.", "The mean free path isn't scaled to the converged plasma energy, and its convergence with the mesh for the Fermi surface wasn't checked. With an eighth of the points on the mesh for the Fermi surface, the resistivity comes out 2% higher, and changes by up to 3% along single directions, and the wire's differs by 2%. The full mesh's density of states is within 3% of the converged one. There were 2 runs, in which the phonons' mesh, the k-points and the Fermi surface's mesh stood for supercells of the following widths. At 12, 35 and 92 Å, the softest phonons depended much on their interpolation, and λ was 0.38. The run at 13, 27 and 107 Å gave this result. At q = (0, 0, 0.5), q = (0, 0.5, 0.5), q = (0.5, 0, 0), q = (0.5, 0, −0.5), q = (0.5, 0.5, 0) and q = (0.5, 0.5, −0.5) in the reciprocal axes of the cell that is given, where a distortion would double the primitive cell, the phonons are merely interpolated, so an instability there could be missed. Plainly interpolated, some phonons would be imaginary, and only their correction on a finer mesh of k-points makes them real, so λ is rougher than usual."]}, "run_times": {"this_property": ["PBEsol single point (8 atoms, 40 k-points): 8 s on 4 vCPUs (AMD EPYC).", "PBEsol relaxation, 2 runs (8 atoms): 15 s (168 k-points, 8 steps) and 27 s (392 k-points, 7 steps) on 16 vCPUs (AMD EPYC).", "PBEsol+SOC DFPT electron–phonon coupling with its ground state, Boltzmann resistivity and Eliashberg equations, 2 runs (8 atoms): 1.9 h (96 k-points, 12-point q-mesh, 6,144-point fine k- and q-mesh) and 3.0 h (243 k-points, 9-point q-mesh, 4,608-point fine k- and q-mesh) on 60 vCPUs (Intel Xeon).", "Together these used 292 vCPU-hours."]}}